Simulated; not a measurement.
{"title": "Further dissociation, on bare β-Si₃N₄(0001): first Si₂Cl₆ dissociates at its bond to SiCl₃; and in this step the fragment gives Cl to the face", "sort": "further dissociation", "process": "Steps of this sort occur in chemical vapour and atomic layer deposition. These molecules and this surface are one of many combinations that were calculated for comparison, and need not be a working process.", "equation": "SiCl₃* → SiCl₂* + Cl*", "notation": "A star marks what is bound to the surface. SiCl₃ is trichlorosilyl.", "surface": "bare β-Si₃N₄(0001), carrying the product of Si₂Cl₆ → SiCl₃* + SiCl₃*. Its Si atom is bonded to one N of the face's own", "molecules": ["Si₂Cl₆, hexachlorodisilane (HCDS)"], "series": [{"series": "on several surfaces: first Si₂Cl₆ dissociates at its bond to SiCl₃; and in this step the fragment gives Cl to the face", "what_changes": "the surface", "here": "bare β-Si₃N₄(0001)"}], "method": {"slab": "The slab was cut from the bulk crystal, with five atomic planes. Its lowest layers are held at the bulk's places, and their cut bonds are capped with H. Its top was annealed with the learned potential PET-MAD-S 1.6, and r²SCAN+rVV10 then chose among several forms. The cell has r²SCAN+rVV10's own lattice constants. This is the cleaved face, whose threefold Si and twofold N atoms have states in the gap. The crystal's own narrow channels run straight through the slab, to its held back. For this record DFT relaxed all but the 60 held atoms of the slab's 131 (Si₄₇N₆₀H₁₈Cl₆), in a periodic cell of 13.16 by 13.16 Å at 120° (1.50 nm²) that is 22.5 Å high.", "dft": "Plane-wave PAW DFT in our DFT code, with a cutoff of 510 eV (around which the plane waves fade out), the Γ point alone, Gaussian smearing of 0.01 eV and a dipole correction. Structures were converged on r²SCAN+rVV10's own forces, to 0.03 eV/Å unless a doubt says otherwise, by our optimiser, in which a learned potential only chooses the next point. Each energy is then a single point with a search for lower electronic states, magnetic ones included. The values in HSE06-D3(BJ), rev-vdW-DF2, RPBE and ωB97M-V are such single points on r²SCAN+rVV10's structures, and not those methods' own minima or saddles. RPBE has no dispersion term, so can put a state that dispersion binds, as it does a large adsorbed molecule, far too high.", "search": "Paths were searched with the potential PET-MAD (PET-MAD-S 1.6, learned from r²SCAN without spin), with D3(BJ) added. From 24 choices of reacting atoms it relaxed 224 poses with the bonds half made, tried to climb from 38 of them to saddles, and drove the bonds from 52 other starts, and found 4 paths, repeats included. The choices were of these sorts: towards a Si atom bonded to three N, with the Si brought to an N atom bonded to three Si; towards a Si atom bonded to three N, with the Si brought to an N atom bonded to two Si; towards a Si atom bonded to one Cl and three N, with the Si brought to an N atom bonded to three Si; towards a Si atom bonded to one Cl and three N, with the Si brought to an N atom bonded to two Si. A second learned potential made 168 further searches for saddles. The path that is given began as the second potential's proposal. 6 of the lowest paths were then tried in DFT. The record gives one that runs downhill from the gas if there is one, and otherwise the lowest, preferring those without side reactions. Each saddle has a negative curvature in DFT, and was followed down on both sides. A lower path, or another reaction altogether, may exist.", "zero_point_terms": "They are harmonic, from the vibrations of 9 atoms at and around the reacting bonds, with all the others held. Each is for r²SCAN+rVV10's own states, and needn't suit a method whose value is between others. ", "warnings": "The optimiser's points go through the program's interface for dynamics, which can warn of a trajectory's energy whenever the search jumps to an unrelated structure. A real change of electronic state at a given structure shows against its single point, and is then listed as a doubt."}, "known_errors": ["This sort of step hasn't been checked against measurements. Where 17 of our saddles' energies from the gas were set against experiments, mostly for small molecules on silicon and metals, r²SCAN+rVV10 was off by 0.38 eV on average (70% of their mean size), and too low in 16. On the same structures the error was 0.30 eV (55%) in rev-vdW-DF2, 0.28 eV (51%) in RPBE.", "In 97 random steps of this kind, searched with one potential, a second search with twice the tries found a path more than 0.1 eV lower, or one with no barrier, in 16, where barriers averaged 0.9 eV. Three slower ones hadn't ended, and neither search can find a mechanism that wasn't among its routes.", "On our structures, mostly of non-metals, VASP's single points repeated 133 of r²SCAN+rVV10's barriers to 0.008 eV on average (1% of their mean size), and 159 reaction energies to 0.012 eV (1%). A finer k-mesh moved such values by under 0.01 eV on average (under 1%), and by 0.17 eV at most.", "Energies are electronic ones, extrapolated to no smearing, with no zero-point, thermal or entropy terms and no spin–orbit coupling. They hold for this slab and coverage, and the slab's size wasn't varied for this case."], "doubts": ["Some of these results are doubtful; see the notes after them."], "reacting_bonds": {"site_and_mechanism": "towards a Si atom bonded to one Cl and three N, with the Si brought to an N atom bonded to two Si", "bonds_to_form": ["Si124–N104"], "bonds_to_break": ["Si124–Cl130"]}, "outcome": "One saddle was found on the path.", "values": [{"quantity": "barrier", "definition": "The energy of the saddle less that of the surface before the step.", "eV": {"r²SCAN+rVV10": 0.61, "HSE06-D3(BJ)": 0.6, "rev-vdW-DF2": 0.53, "RPBE": 0.57, "ωB97M-V": 0.65}, "agreement": "The slab's 4 methods with dispersion span 0.12 eV, or 20% of r²SCAN+rVV10's value.", "zero_point_term_to_add_eV": {"r²SCAN+rVV10": -0.02}}, {"quantity": "reverse barrier, with further reactions", "definition": "The energy of the saddle less that of the path's end. It isn't that of the equation as written, since other bonds have changed too (in the path's end, Si126–Cl127 parted).", "eV": {"r²SCAN+rVV10": 3.44, "HSE06-D3(BJ)": 3.64, "rev-vdW-DF2": 3.21, "RPBE": 3.05, "ωB97M-V": 3.51}, "agreement": "The slab's 4 methods with dispersion span 0.43 eV, or 13% of r²SCAN+rVV10's value.", "zero_point_term_to_add_eV": {"r²SCAN+rVV10": -0.02}}, {"quantity": "reaction energy, with further reactions", "definition": "The energy of the path's end less that of the surface before the step. It's negative where the step releases energy. The product is the minimum in which this path ends, and may not be the lowest. It isn't that of the equation as written, since other bonds have changed too (in the path's end, Si126–Cl127 parted).", "eV": {"r²SCAN+rVV10": -2.83, "HSE06-D3(BJ)": -3.04, "rev-vdW-DF2": -2.68, "RPBE": -2.48, "ωB97M-V": -2.86}, "agreement": "The slab's 4 methods with dispersion agree on the sign, and span 0.36 eV, or 13% of r²SCAN+rVV10's value. RPBE, without dispersion, has the same sign as r²SCAN+rVV10.", "zero_point_term_to_add_eV": {"r²SCAN+rVV10": 0.0}}, {"quantity": "reaction energy to the lowest product found", "definition": "The same equation's energy, to the lowest product of a separate search over sites and conformers, which a learned potential proposed and DFT relaxed. No path to that product was calculated. This case's series take this value. Its route or site, before it relaxed: towards a Si atom bonded to three N, with the Si brought to an N atom bonded to two Si. In it Si88 is bonded to N100, N94, N82 and Cl129; N98 is bonded to Si87, Si71 and Si124; Si124 is bonded to N101, N74, N98, Cl131, Cl130 and Si65; Cl129 is bonded to Si88.", "eV": {"r²SCAN+rVV10": -0.67, "HSE06-D3(BJ)": -0.79, "rev-vdW-DF2": -0.69, "RPBE": -0.73, "ωB97M-V": -0.63}, "agreement": "The slab's 4 methods with dispersion agree on the sign, and span 0.16 eV, or 24% of r²SCAN+rVV10's value. RPBE, without dispersion, has the same sign as r²SCAN+rVV10."}], "rate_constants": {"about": "log₁₀ of rates in s⁻¹ over one saddle at one site, by harmonic transition-state theory. Each takes its method's energies, and r²SCAN+rVV10's quantum vibrations of the atoms that the zero-point terms cover, with those under 50 cm⁻¹ raised to that. The spread is that of the methods with dispersion. It isn't the whole error, since tunnelling, other paths, anharmonic motion and the other atoms' entropy are left out. None is given where a barrier is too low for the theory, or from a molecule that the method binds by under 3kT. They haven't been checked against measurements, and aren't rates of growth or etching.", "tables": [{"of": "From the surface before the step over the saddle.", "rates": [{"celsius": 100, "log10_per_second": {"r²SCAN+rVV10": 4.4, "HSE06-D3(BJ)": 4.5, "rev-vdW-DF2": 5.5, "RPBE": 4.9, "ωB97M-V": 3.9}, "spread_in_decades": 1.6}, {"celsius": 200, "log10_per_second": {"r²SCAN+rVV10": 6.1, "HSE06-D3(BJ)": 6.2, "rev-vdW-DF2": 7.0, "RPBE": 6.5, "ωB97M-V": 5.7}, "spread_in_decades": 1.3}, {"celsius": 300, "log10_per_second": {"r²SCAN+rVV10": 7.2, "HSE06-D3(BJ)": 7.3, "rev-vdW-DF2": 8.0, "RPBE": 7.6, "ωB97M-V": 6.9}, "spread_in_decades": 1.1}, {"celsius": 400, "log10_per_second": {"r²SCAN+rVV10": 8.0, "HSE06-D3(BJ)": 8.1, "rev-vdW-DF2": 8.7, "RPBE": 8.3, "ωB97M-V": 7.8}, "spread_in_decades": 0.9}]}]}, "states": {"about": "All of these are r²SCAN+rVV10's, unless a key names another method. An atom's number is its place in the cell, and a bonded neighbour is any atom within about 1.3 times the sum of the covalent radii, which at a saddle can be a mere contact. Energies count from the surface before the step, with any arriving gas far away. An imaginary wavenumber is from DFT's curvature along a direction that the optimiser's model gave, so its size is a lower limit. Bader's charges are left out where their basins were doubtful, and on a slab with covalent bonds between like atoms, where their signs can mislead. Löwdin's are on another scale, and are too positive by the electrons that their orbitals miss, as their mean shows. A slab's gap and edges are those of the whole thin slab at its k-points, surface states and underside included, so they aren't the material's own. The dipole is the whole cell's, and is positive where its positive end is on top.", "in_order": [{"state": "the surface before the step", "is": "a minimum", "energy_eV": 0.0, "lengths_Å": {"Si124–N104": 3.99, "Si124–Cl130": 2.15}, "bonded_neighbours_Å": {"N104": "Si91 1.59, Si68 1.67", "Si124": "N101 1.70, Cl129 2.00, Cl131 2.01, Cl130 2.15", "Cl130": "Si124 2.15, Si93 2.29"}, "loewdin_charges_e": {"N104": -1.0, "Si124": 1.23, "Cl130": -0.04, "mean of all atoms": 0.06}, "gap_eV": {"r²SCAN+rVV10": 2.8, "HSE06-D3(BJ)": 3.7}, "band_edges_from_the_vacuum_eV": {"r²SCAN+rVV10": {"highest_filled": -6.25, "lowest_empty": -3.45}, "HSE06-D3(BJ)": {"highest_filled": -6.83, "lowest_empty": -3.14}}, "dipole_e_Å": -1.19}, {"state": "the path's start", "is": "a minimum", "energy_eV": 0.0, "lengths_Å": {"Si124–N104": 3.99, "Si124–Cl130": 2.15}}, {"state": "the saddle", "is": "a saddle", "energy_eV": 0.61, "lengths_Å": {"Si124–N104": 3.27, "Si124–Cl130": 2.28}, "angles_deg": {"Cl130–Si124–N104": 150}, "imaginary_wavenumber_per_cm": 131, "bonded_neighbours_Å": {"N104": "Si91 1.60, Si68 1.67", "Si124": "N101 1.74, Cl129 2.06, Cl131 2.07, Cl130 2.28", "Cl130": "Si93 2.25, Si124 2.28"}, "loewdin_charges_e": {"N104": -1.0, "Si124": 1.23, "Cl130": -0.07, "mean of all atoms": 0.06}, "gap_eV": {"r²SCAN+rVV10": 2.73, "HSE06-D3(BJ)": 3.6}, "dipole_e_Å": -1.31}, {"state": "the path's end", "is": "a minimum", "energy_eV": -2.83, "lengths_Å": {"Si124–N104": 2.12, "Si124–Cl130": 3.49}, "bonded_neighbours_Å": {"N104": "Si91 1.65, Si68 1.71, Si124 2.12", "Si124": "N101 1.82, N74 1.91, N104 2.12, Cl129 2.02, Cl131 2.26, Si68 2.53", "Cl130": "Si93 2.04"}, "loewdin_charges_e": {"N104": -0.97, "Si124": 1.3, "Cl130": -0.24, "mean of all atoms": 0.06}, "gap_eV": {"r²SCAN+rVV10": 2.09, "HSE06-D3(BJ)": 2.94}, "dipole_e_Å": -1.3, "other_bonds_since_the_reactants": "N74–Si124, Si85–Cl127, Si86–Cl131 and N99–Si126 formed, and Si126–Cl127 parted"}]}, "structures": {"about": "Positions in Å of the reacting groups and the atoms that hold them, with the vacuum along +z. The slab is periodic in its plane, so two bonded atoms may be printed a cell apart. The minima and saddles are r²SCAN+rVV10's.", "the path's start": "Si68 2.64 7.41 11.62; N74 4.37 7.60 11.64; Si91 1.34 5.24 12.78; Si93 7.90 9.12 12.95; N101 4.58 10.01 13.13; N104 2.11 6.62 13.00; Si124 4.73 9.16 14.60; Cl129 4.22 7.26 14.95; Cl130 6.85 9.13 14.98; Cl131 3.88 10.13 16.14", "the saddle": "Si68 2.60 7.41 11.64; N74 4.38 7.61 11.81; Si91 1.34 5.25 12.79; Si93 7.84 9.10 12.97; N101 4.52 9.95 13.01; N104 2.08 6.65 13.03; Si124 4.42 8.63 14.15; Cl129 4.40 6.76 15.01; Cl130 6.57 8.95 14.82; Cl131 2.87 9.35 15.33", "the path's end": "Si68 2.55 7.44 11.47; N74 4.34 7.59 11.84; Si91 1.45 5.30 12.80; Si93 7.87 9.08 13.08; N101 4.34 9.76 13.05; N104 2.28 6.72 12.99; Si124 3.76 8.12 13.58; Cl129 4.47 7.06 15.16; Cl130 6.86 9.09 14.86; Cl131 2.02 8.95 14.76"}, "notes_on_the_results": {"doubts": ["The prepared surface is metastable. In r²SCAN+rVV10 the step before also gave a product 2.81 eV lower, in which a further proton or ligand had moved.", "By the path's end, Si85–Cl127 and N99–Si126 formed, and Si126–Cl127 parted too. The equation doesn't show that, and the energies include it."]}, "run_times": ["search for the lowest product with the learned potential PET-MAD and D3(BJ), 2 runs (131 atoms): 689 to 758 s each on 16 vCPUs (AMD EPYC).", "first guesses at the step's saddles with the learned potential PET-MAD and D3(BJ), 2 runs (131 atoms): 609 to 789 s each on 16 vCPUs (AMD EPYC).", "relaxations with a learned potential, and not DFT, 2 runs (131 atoms): 52 to 68 s each on one shared H100.", "checks of the proposed structures with the learned potential PET-MAD and D3(BJ), 3 runs (131 atoms): 31 to 112 s each on 8 vCPUs (AMD EPYC, Intel Xeon).", "r²SCAN+rVV10 relaxation in our DFT code, with the learned potential PET-MAD choosing the steps, 7 runs (123 to 131 atoms): 35 to 295 s each on 16 vCPUs (AMD EPYC, Intel Xeon).", "r²SCAN+rVV10 single point in our DFT code, with a search for lower electronic states, 10 runs (123 to 131 atoms): 39 to 201 s each on 16 vCPUs (AMD EPYC, Intel Xeon).", "r²SCAN+rVV10 relaxation of a molecule in our DFT code, with the learned potential PET-MAD choosing the steps (8 atoms): 21 s on 8 vCPUs (AMD EPYC).", "r²SCAN+rVV10 single point of a molecule in our DFT code, with a search for lower electronic states (8 atoms): 29 s on 8 vCPUs (AMD EPYC).", "search for the step's paths with the learned potential PET-MAD and D3(BJ) (131 atoms): 15,565 s on 16 vCPUs (AMD EPYC).", "searches for saddles and their ends with a learned potential, and not DFT, 3 runs (131 atoms): 20 to 200 s each on one shared H100.", "turning groups about their bonds, with no energies: 4 s on 4 vCPUs (AMD EPYC).", "r²SCAN+rVV10 search for saddles and their ends in our DFT code, with the learned potential PET-MAD choosing the steps (131 atoms): 743 s on 16 vCPUs (AMD EPYC).", "rev-vdW-DF2 single point in our DFT code, with a search for lower electronic states, 2 runs (131 atoms): 32 to 85 s each on 16 vCPUs (AMD EPYC, Intel Xeon).", "RPBE single point in our DFT code, with a search for lower electronic states, 2 runs (131 atoms): 23 to 57 s each on 16 vCPUs (AMD EPYC, Intel Xeon).", "HSE06-D3(BJ) single point in our DFT code, with a search for lower electronic states, 2 runs (131 atoms): 13 to 17 s each on one H100.", "ωB97M-V single point in our DFT code, with a search for lower electronic states, 2 runs (131 atoms): 29 to 31 s each on one H100.", "rev-vdW-DF2 single points on 2 structures in our DFT code, with a search for lower electronic states (131 atoms): 144 s on 16 vCPUs (Intel Xeon).", "RPBE single points on 2 structures in our DFT code, with a search for lower electronic states (131 atoms): 42 s on 16 vCPUs (AMD EPYC).", "HSE06-D3(BJ) single points on 2 structures in our DFT code, with a search for lower electronic states (131 atoms): 27 s on one H100.", "ωB97M-V single points on 2 structures in our DFT code, with a search for lower electronic states (131 atoms): 53 s on one H100.", "r²SCAN+rVV10 force constants by finite differences in our DFT code, 3 runs (131 atoms): 306 to 799 s each on 16 vCPUs (AMD EPYC, Intel Xeon)."]}